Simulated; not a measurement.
{"property": "capture of carriers at a defect's level", "host": "α-Al₂O₃", "formula": "Al2O3", "space_group": "R-3c", "defect": "Si on a site of Al next to Si on a site of Al", "symbol": "Si_Al–Si_Al", "level": "(+2/+1)", "series": ["Capture at the levels of Si_Al–Si_Al in α-Al₂O₃", "Capture at the (+2/+1) level of Si_Al in α-Al₂O₃, alone and with a neighbouring defect"], "method": "Every value is calculated by DFT, and not measured, in our plane-wave PAW DFT code. Each is under its method's name: the screened hybrid HSE06; DD-r²SCAN, which is r²SCAN with a share of 1/ε∞ = 0.322 of unscreened exact exchange; the middle-range hybrid HISS; or plain r²SCAN, whose gap is too narrow. The cell has 190 sites, on r²SCAN's lattice, with one mean-value k-point and smooth cutoffs centred on 510 eV (HSE06 and HISS) and 540 eV (DD-r²SCAN and r²SCAN). Each charge's start came from a search of many sites, shapes and spins in r²SCAN and HSE06, on an earlier build. HSE06 relaxed those starts. To find two states that a downhill path joins, one charge's structure is then given the other charge and relaxed. Each method relaxed both states at those spins, and followed each along the line through the minima, with closed shells kept unpolarised. Lower electronic states were searched for at both minima's structures, and not at the other points. The points take a looser SCF tolerance than the default, which moved a test's energy by under 0.2 meV. Where the carrier leaves its orbital on the defect, the difference of the two curves is extended as a straight line. Levels have Kumagai and Oba's correction (Phys. Rev. B 89, 195205), and count from that method's own band edges. The ions beyond the cell are added, as a second vibration that a point charge displaces, to the relaxation energies, Huang–Rhys factors, light, barriers and cross-sections. Cross-sections follow Alkauskas, Yan and Van de Walle (Phys. Rev. B 90, 075202), on each method's anharmonic curves. All take HSE06's electron–phonon coupling with the bands within 26 meV of the edge, uncorrected for the cell's charge, and a point charge's Sommerfeld factor at HSE06's harmonic mean mass. That analysis is by our own code. There is no spin–orbit coupling, dispersion term, vibrational entropy or narrowing of the gap by vibrations.", "lab_check": {"result": "This kind missed most of the marks that were set before it was compared with measurements. Only its levels passed. The figures are HSE06's, mostly for Si, Ge and GaN, and no gate oxide or silicon nitride was checked.", "levels": "Passed in HSE06 and DD-r²SCAN, and missed in the other two. 55 of 57 were found, and missed by 0.13 eV on average (10% of the gap), and by up to 0.67. DD-r²SCAN's missed by 0.13, HISS's by 0.18 and r²SCAN's by 0.28. Differences within a host missed by 0.14 eV, which is 90% of their mean size, though those over 0.2 eV had the right sign in 93% of pairs. The only three in oxides (Ga₂O₃ and ZnO) were all about 0.4 eV too shallow (34 to 71% of their depth). HSE06's gaps of GaN and AlN are 8% too narrow, and the other hybrids' 5 to 16% too wide. Oxides' gaps may be further off.", "relaxation_energies": "Missed. 20 were too large by 0.17 eV on average (53% of the measured mean), as an offset and not a factor, and the other hybrids' were larger still. In GaN about 0.07 eV of that comes from how the measured ones are defined. Changes within a host were good to 28%, and those over 0.1 eV had the right sign in 96% of pairs. Ten phonon energies were 37% too low, largely as they leave out the ions beyond the cell.", "light": "Missed. All 16 energies were too low, by 0.45 eV on average (17%; DD-r²SCAN's missed by 12% and HISS's by 11%) and by up to 1.3 in ZnO, though changes over 0.2 eV within a host all had the right sign. Ten widths in GaN were within 11% on average, but their order was unreliable.", "cross_sections": "Missed badly. 30 of 44 got a value. The 16 that release under three times their relaxation energy were off by a median factor of 10, and by up to 10⁵. The other 14 were off by a median factor of about 6,000, and by up to 10¹⁰ or more, nearly all too low, as were all 7 at attractive centres.", "barriers": "Missed. The cross-sections' own had a value for only 11, which missed by 0.02 eV on average, or as much as their size. Of the 16 classical barriers on the curves, 8 were under 0.1 eV, and the rest were 0.12 to 2.3 eV. So a high barrier or a small cross-section here doesn't show that the real capture is slow."}, "known_error": "A random sample, of 69 levels of 25 defects, was repeated in HSE06 in a cell about twice as large, at one k-point. In gaps over 2 eV the levels moved by 0.3% of the gap on average, the relaxation energies by 1.5% of their mean and the barriers by 5% of theirs. In narrower gaps those were 1.3%, 7% and 27%, the last mostly in a few cases. Cross-sections typically moved under twofold, but at worst by over 10⁵ (in Ge). By the later, fuller set of those repeats, about one in nine distances between the minima, and one in seven Huang–Rhys factors, moved by 10% or more. Searching 26 crossings in all coordinates changed their barriers by about 20% of their mean, and lowered 5 by over 0.1 eV. In a small cell, VASP's HSE06 repeated 172 sums of the two relaxation energies to 0.3% of their mean in the wider gaps, and to 0.5% in the narrower. In one more it ended in another electronic state, and was 55% higher. A barrier that rests on an extended curve is rough. Searching 61 defects again, with three times the random moves, found a lower state at 7 of their 183 stable charges (4%).", "definitions": "Q is the mass-weighted distance along the straight line from the higher charge's minimum (x = 0) to the lower's (x = 1). A charge's relaxation energy is its energy at the other's structure above its own minimum. Its phonon energy is from the cell's curvature along Q about that minimum, and its Huang–Rhys factor counts the phonons in its relaxation. A barrier on the curves is the least classical energy at which the two states meet, with the carrier at its band's edge. Tunnelling or a crossing off the line can make a real activation energy far lower, and a repulsive centre's field adds to it. Marcus's is (released − λ)²/4λ, for the mean relaxation energy λ, where the two are within twofold. A capture is inverted if it releases more than the final charge's relaxation energy. Light's energies are vertical ones, between the level and that band's edge. They're given where they lie in the gap and both charges keep the carrier on the defect, and don't show that it glows. A width is at half height, for a Gaussian. It takes one vibration along the line for all those in the cell, and so is narrower than they would give wherever soft and stiff ones both take part. A cross-section is for direct capture by many phonons alone, into one final structure, and is the coefficient over √(3kT/m), with the density-of-states mass. It leaves out capture through excited or hydrogen-like states, other vibrations, Auger capture and light, so a real one can be far larger. The carrier is taken to be in its band, though many oxides trap holes by themselves. A host's atom between the sites, with an empty site beside it, has sometimes just swung aside by about 1 Å, with its bonds whole. A small v is a vacancy.", "notes_with_values_in_HSE06_unless_they_name_another_method": ["Some of these results are doubtful; see the notes after them."], "band_gap_eV": {"HSE06": 8.11, "DD-r²SCAN": 10.15, "HISS": 9.45, "r²SCAN": 7.15}, "level_above_valence_band_eV": {"HSE06": 6.86, "DD-r²SCAN": 7.89, "HISS": 7.58, "r²SCAN": 5.98}, "distance_between_the_minima_u½Å": {"HSE06": 2.93, "DD-r²SCAN": 3.2, "HISS": 3.17, "r²SCAN": 2.9}, "longest_move_of_an_atom_Å": {"HSE06": 0.31, "DD-r²SCAN": 0.36, "HISS": 0.35, "r²SCAN": 0.31}, "part_of_each_relaxation_energy_from_ions_beyond_the_cell_eV": 0.39, "states": [{"charge": 2, "net_spin_μB": 0, "structure_in_HSE06": "One Si lies on a 6-fold site of Al, with 6 O at 1.76 to 1.87 Å. One Si lies on a 6-fold site of Al, with 6 O at 1.73 to 2.03 Å. Those two atoms are 3.54 Å apart.", "relaxation_energy_eV": {"HSE06": 2.7, "DD-r²SCAN": 2.93, "HISS": 2.95, "r²SCAN": 2.62}, "phonon_energy_meV": {"HSE06": 59, "DD-r²SCAN": 59, "HISS": 59, "r²SCAN": 59}, "Huang_Rhys_factor": {"HSE06": 43.0, "DD-r²SCAN": 47.0, "HISS": 47.0, "r²SCAN": 42.0}}, {"charge": 1, "net_spin_μB": 1, "structure_in_HSE06": "One Si lies on a 6-fold site of Al, with 6 O at 1.69 to 1.89 Å. One Si lies on a 6-fold site of Al, with 3 O at 1.70 to 1.73 Å. Those two atoms are 3.78 Å apart.", "relaxation_is_a_rough_one_from_an_extended_curve_in": "HSE06, DD-r²SCAN, HISS and r²SCAN", "relaxation_energy_eV": {"HSE06": 2.37, "DD-r²SCAN": 2.91, "HISS": 2.92, "r²SCAN": 2.26}, "phonon_energy_meV": {"HSE06": 46, "DD-r²SCAN": 46, "HISS": 46, "r²SCAN": 46}, "Huang_Rhys_factor": {"HSE06": 47.0, "DD-r²SCAN": 59.0, "HISS": 58.0, "r²SCAN": 44.0}}], "electron_capture": {"reaction": "Si_Al–Si_Al(+2) + e⁻ → Si_Al–Si_Al(+1)", "centre": "attractive", "energy_released_eV": {"HSE06": 1.25, "DD-r²SCAN": 2.26, "HISS": 1.86, "r²SCAN": 1.17}, "barrier_rests_on_an_extended_curve_in": "HSE06, DD-r²SCAN, HISS and r²SCAN", "barrier_on_the_curves_eV": {"DD-r²SCAN": 0.05}, "Marcus's_barrier_eV": {"HSE06": 0.16, "DD-r²SCAN": 0.04, "HISS": 0.1, "r²SCAN": 0.16}, "absorbed_light_that_frees_the_carrier_eV": {"HSE06": 3.95, "DD-r²SCAN": 5.19, "HISS": 4.81, "r²SCAN": 3.79}, "doubts_on_the_cross_section": "A value over 1.1e-13 cm² passes what s-wave scattering allows at 300 K, so it only shows that the capture is very fast.", "direct_multiphonon_cross_section_at_300_K_cm²": {"HSE06": 2.8e-14, "DD-r²SCAN": 1.5e-12, "HISS": 1.4e-13, "r²SCAN": 2.9e-14}, "its_range_among_the_hybrids_in_decades": 1.7, "in_HSE06": {"coupling_eV_per_u½Å": 0.19, "coupling_taken_at": "Si_Al–Si_Al(+1)", "Sommerfeld_factor_at_300_K": 20.0, "coefficient_at_300_K_cm³_per_s": 5.4e-07, "cross_section_cm²": {"150 K": 1.8e-14, "450 K": 5.3e-14}, "its_activation_energy_near_300_K_eV": 0.04}}, "hole_capture": {"reaction": "Si_Al–Si_Al(+1) + h⁺ → Si_Al–Si_Al(+2)", "centre": "repulsive", "energy_released_eV": {"HSE06": 6.86, "DD-r²SCAN": 7.89, "HISS": 7.58, "r²SCAN": 5.98}, "barrier_on_the_curves_eV": {"HSE06": "over 2.5", "DD-r²SCAN": "over 2.5", "HISS": "over 2.5"}, "Marcus's_barrier_eV": {"HSE06": 1.85, "DD-r²SCAN": 2.12, "HISS": 1.84, "r²SCAN": 1.28}, "emitted_light_eV": {"HSE06": 4.16, "DD-r²SCAN": 4.96, "HISS": 4.63, "r²SCAN": 3.36}, "its_width_at_0_K_eV": {"HSE06": 0.82, "DD-r²SCAN": 0.81, "HISS": 0.82, "r²SCAN": 0.81}, "direct_multiphonon_cross_section_at_300_K_cm²": {"HSE06": "under 1e-24", "DD-r²SCAN": "under 1e-24", "HISS": "under 1e-24", "r²SCAN": "under 1e-24"}, "in_HSE06": {"coupling_eV_per_u½Å": 0.012, "coupling_taken_at": "Si_Al–Si_Al(+1)", "Sommerfeld_factor_at_300_K": 0.0013}}, "agreement_between_methods": {"the_level_lies": {"in the gap's upper half": "HSE06, DD-r²SCAN, HISS and r²SCAN"}, "the_lower_barrier_on_the_curves_is": {"the electron's": "HSE06, DD-r²SCAN, HISS and r²SCAN"}, "the_electron's_capture_is": {"not inverted": "HSE06, DD-r²SCAN, HISS and r²SCAN"}, "the_hole's_capture_is": {"inverted": "HSE06, DD-r²SCAN, HISS and r²SCAN"}, "range_of_λ_among_the_hybrids_as_percent_of_its_mean": 14}, "atoms_in_HSE06": {"orbital_that_takes_the_carrier": "By Löwdin's projections at x = 0.5 and one k-point, which can make like atoms differ, it has 46% on Si2 (mostly s), 7% on O8 (mostly p), 6% on O7 (mostly p) and 6% on O6 (mostly p), and 4% on the half of the atoms that is furthest from the defect.", "bonds_and_near_distances_that_change_most_Å_from_+2_to_+1": ["O7–Si2 1.850 → 2.300", "O8–Si2 1.853 → 2.297", "O6–Si2 2.029 → 2.459", "Al3–O3 2.126 → 1.982", "Al2–O2 2.115 → 1.981", "O8–Al1 1.927 → 1.808"], "columns": "atom | place at x = 0, in Å from the defect's middle | move to x = 1, in Å | moments at x = 0 and 1, in μB | Bader charges likewise", "nearest_atoms": ["Si1 | -0.01 -1.39 -1.10 | -0.02 -0.02 -0.04 | 0.00 0.01 | 3.30 3.31", "Si2 | 0.01 1.39 1.10 | -0.03 -0.01 0.31 | 0.00 0.44 | 3.30 2.50", "O1 | 0.69 2.76 1.92 | 0.01 0.04 0.10 | 0.00 0.04 | -1.71 -1.73", "O2 | 0.82 0.07 1.90 | 0.05 -0.03 0.14 | 0.00 0.06 | -1.71 -1.73", "O3 | -1.55 1.27 1.88 | -0.07 0.01 0.16 | 0.00 0.07 | -1.71 -1.73", "O4 | 1.53 -1.46 -0.25 | -0.01 -0.01 0.00 | 0.00 0.00 | -1.71 -1.71", "O5 | -0.86 -2.67 -0.25 | -0.01 -0.04 -0.02 | 0.00 0.00 | -1.71 -1.71", "O6 | -0.71 0.03 -0.23 | -0.10 -0.14 -0.16 | 0.00 0.08 | -1.69 -1.69", "O7 | 1.38 1.37 -0.15 | 0.15 -0.02 -0.14 | 0.00 0.08 | -1.71 -1.68", "O8 | -0.72 2.55 -0.15 | -0.05 0.18 -0.14 | 0.00 0.09 | -1.71 -1.69", "O9 | 0.69 -2.60 -2.32 | 0.00 -0.02 -0.01 | 0.00 0.00 | -1.71 -1.71", "O10 | -1.42 -1.37 -2.30 | -0.02 -0.07 -0.09 | 0.00 0.01 | -1.71 -1.71", "O11 | 0.69 -0.16 -2.31 | -0.01 -0.02 -0.03 | 0.00 0.00 | -1.71 -1.71", "Al1 | -2.42 2.73 -1.04 | 0.01 0.03 -0.02 | 0.00 0.01 | 2.59 2.59", "Al2 | 2.38 0.01 3.32 | -0.01 -0.01 0.00 | 0.00 0.01 | 2.59 2.59", "Al3 | -2.41 -0.04 3.32 | -0.01 0.03 0.00 | 0.00 0.01 | 2.59 2.59"]}, "curves_in_HSE06": {"columns": "x | Q in u½Å | the cell's energy in eV above its own minimum, of Si_Al–Si_Al(+2) | of Si_Al–Si_Al(+1). Brackets mark a point that the curve leaves out, as one charge's electrons are changing their state there or before it, and a dash one that wasn't obtained.", "points": ["-0.70 | -2.05 | 2.645 | (3.607)", "-0.54 | -1.59 | 1.438 | (2.410)", "-0.38 | -1.11 | 0.634 | (1.611)", "-0.22 | -0.64 | 0.191 | (1.166)", "0.00 | 0.00 | 0.000 | (0.942)", "0.25 | 0.73 | 0.196 | (0.888)", "0.50 | 1.46 | 0.698 | 0.514", "0.75 | 2.20 | 1.419 | 0.136", "1.00 | 2.93 | 2.309 | 0.000", "1.25 | 3.68 | 3.365 | 0.142", "1.53 | 4.47 | 4.639 | 0.596", "1.81 | 5.30 | 6.141 | 1.396", "2.11 | 6.18 | 7.929 | 2.597"]}, "host_crystal": {"primitive_cell_Å": ["-4.7596 0.0000 0.0000", "2.3798 -4.1219 0.0000", "-2.3798 1.3740 4.3321"], "supercell_matrix": [[-2, -3, -1], [0, 2, -1], [3, 0, -1]], "nearest_image_Å": 12.7, "means_over_directions_in_r²SCAN": {"optical_permittivity": 3.1, "static_permittivity": 10.1, "mean_longitudinal_optical_phonon_meV": 108}, "masses_of_one_band_and_valley_in_HSE06": {"electron": {"density_of_states": 0.38, "harmonic_mean": 0.38}, "hole": {"density_of_states": 2.1, "harmonic_mean": 0.9}}}, "notes_on_the_results": {"notes_with_values_in_HSE06_unless_they_name_another_method": ["Si_Al–Si_Al(+1) is never the lowest charge (a negative U), by at least 0.45 eV: +2 and -2 are equal at 6.41 eV from the valence band's edge.", "In the search for starts this pair at +2 lay above its separated parts at every Fermi level, so there it isn't bound, and would last only while they can't move.", "In DD-r²SCAN the carrier changes its orbital on the defect between the minima. The curves keep to one orbital, so barriers beyond that change are less sure."]}, "run_times": ["HSE06 relaxation and search for lower electronic states in our DFT code, 3 runs (190 atoms): 18 to 31 s each on one H100.", "HSE06 in our DFT code: both charges' relaxations, the points of both curves, and the searches for lower electronic states (190 atoms): 133 s on one H100.", "HSE06 relaxation of the perfect supercell, and band edges in the primitive cell, in our DFT code (190 atoms): 22 s on one H200.", "HSE06 electron–phonon couplings with the band edges in our DFT code (190 atoms): 71 s on one H100.", "DD-r²SCAN in our DFT code: both charges' relaxations, the points of both curves, and the searches for lower electronic states (190 atoms): 179 s on one H100.", "DD-r²SCAN relaxation of the perfect supercell, and band edges in the primitive cell, in our DFT code (190 atoms): 14 s on one H200.", "HISS in our DFT code: both charges' relaxations, the points of both curves, and the searches for lower electronic states (190 atoms): 183 s on one H100.", "HISS relaxation of the perfect supercell, and band edges in the primitive cell, in our DFT code (190 atoms): 28 s on one H200.", "r²SCAN in our DFT code: both charges' relaxations, the points of both curves, and the searches for lower electronic states (190 atoms): 541 s on 32 vCPUs (Intel Xeon 6975P-C).", "r²SCAN relaxation of the perfect supercell, and band edges in the primitive cell, in our DFT code (190 atoms): 12 s on 32 vCPUs (AMD EPYC)."]}